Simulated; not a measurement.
{"formula": "CdZn2O3", "space_group": "Cc", "property": "phonon spectrum", "method": {"name": "harmonic phonons by finite displacements in r²SCAN", "program": "The DFT code for the forces and phonopy 4.13 for the dynamical matrices, with our own scripts for the force constants, their interpolation and the sums", "known_error": "In our tests of r²SCAN on insulators without moments, the highest optical frequency at Γ, without any longitudinal shift, was typically 1.3% from the measured one (91 crystals) and the entropy at 298 K 1.2% (62), with nine in ten within about 6 and 4%, but one soft polar mode was 30% too low. Those tests had phonopy's usual interpolation, and not this one, which hasn't been tested against measurement. It's least sure for the softest sound waves, which it can make too stiff or too soft, and so for the displacements, above all in layers, chains or molecules."}, "notes": ["The force constants are from frozen waves at 6 distinct wavevectors, on a superlattice that is at least 11 Å across.", "The LO–TO splitting is from Born charges and ε∞ found by perturbation theory with r²SCAN.", "The optical frequencies at Γ are without the shift of the longitudinal modes.", "The sums over the modes are given whether or not the crystal survives to each temperature, and leave out anharmonicity and thermal expansion.", "An instability between the calculated wavevectors could be missed, as could a weak one to a uniform strain.", "The Debye temperature is that of a Debye spectrum with the same mean frequency, and can lie far from the usual one, which rests on the sound waves.", "Wavevectors q are in the reciprocal axes of the conventional cell. After ≡ comes the shortest equivalent one.", "The remaining notes are on the crystal's structure and ground state.", "The gap of an oxide of Zn, Cd, In or tetravalent Sn in r²SCAN is often half the real one."], "values": {"has_imaginary_modes": false, "highest_frequency_cm-1": 548, "optical_frequencies_at_gamma_cm-1": [62, 70, 84, 92, 109, 114, 132, 140, 150, 152, 216, 218, 220, 226, 245, 355, 370, 371, 391, 399, 415, 417, 436, 448, 456, 469, 479, 479, 496, 498, 524, 534, 537], "highest_longitudinal_frequency_at_gamma_cm-1": 543, "frequencies_at_zone_boundary_cm-1": {"q = (1, 0, 0) ≡ (0, 1, 0)": [47, 50, 63, 68, 86, 88, 97, 100, 115, 120, 146, 147, 161, 174, 215, 221, 241, 244, 374, 382, 386, 395, 410, 411, 421, 435, 456, 470, 470, 477, 492, 506, 517, 523, 545, 548], "q = (0, 0, 1/2)": [48, 48, 54, 54, 83, 83, 112, 112, 138, 138, 146, 146, 171, 171, 217, 217, 230, 230, 375, 375, 387, 387, 419, 419, 439, 439, 460, 460, 479, 479, 495, 495, 527, 527, 536, 536], "q = (1/2, 1/2, 0)": [53, 65, 74, 80, 88, 90, 104, 114, 119, 130, 141, 147, 165, 182, 208, 220, 224, 232, 367, 388, 401, 404, 412, 423, 437, 444, 455, 459, 465, 476, 491, 502, 521, 528, 537, 548], "q = (1/2, 1/2, 1/2)": [57, 64, 67, 76, 84, 89, 92, 105, 112, 120, 126, 133, 182, 190, 205, 214, 242, 244, 383, 388, 396, 404, 411, 414, 420, 437, 452, 454, 458, 469, 495, 504, 522, 532, 542, 548], "q = (1, 0, 1/2) ≡ (0, 1, 1/2)": [65, 65, 81, 81, 95, 95, 108, 108, 118, 118, 133, 133, 192, 192, 209, 209, 222, 222, 386, 386, 403, 403, 423, 423, 435, 435, 454, 454, 464, 464, 495, 495, 530, 530, 543, 543]}, "dispersion_cm-1": {"(ζ, 0, 0)": {"ζ = 0": [0, 0, 0, 62, 70, 84, 92, 109, 113, 132, 140, 150, 152, 216, 219, 220, 226, 245, 355, 371, 391, 399, 415, 417, 436, 447, 456, 469, 475, 479, 489, 498, 516, 524, 534, 542], "ζ = 1/2*": [46, 50, 76, 79, 86, 95, 102, 108, 117, 133, 142, 151, 167, 196, 206, 214, 221, 234, 368, 386, 404, 406, 410, 421, 438, 442, 455, 459, 465, 474, 496, 501, 523, 524, 539, 546], "ζ = 1": [47, 50, 63, 68, 86, 88, 97, 100, 115, 120, 146, 147, 161, 174, 215, 221, 241, 244, 374, 382, 386, 395, 410, 411, 421, 435, 456, 470, 470, 477, 492, 506, 517, 523, 545, 548]}, "(0, ζ, 0)": {"ζ = 0": [0, 0, 0, 62, 70, 84, 92, 109, 114, 132, 140, 150, 152, 217, 218, 220, 226, 245, 355, 370, 389, 399, 411, 417, 435, 448, 456, 469, 478, 479, 492, 496, 518, 525, 537, 539], "ζ = 1/2*": [27, 53, 64, 73, 80, 90, 97, 103, 110, 125, 132, 134, 149, 208, 218, 223, 234, 243, 364, 377, 389, 404, 410, 418, 426, 439, 449, 467, 478, 480, 485, 505, 519, 522, 542, 544], "ζ = 1": [47, 50, 63, 68, 86, 88, 97, 100, 115, 120, 146, 147, 161, 174, 215, 221, 241, 244, 374, 382, 386, 395, 410, 411, 421, 435, 456, 470, 470, 477, 492, 506, 517, 523, 545, 548]}, "(0, 0, ζ)": {"ζ = 0": [0, 0, 0, 62, 70, 84, 92, 109, 113, 132, 140, 150, 152, 216, 218, 220, 226, 245, 365, 371, 391, 398, 414, 415, 436, 445, 456, 468, 479, 479, 496, 498, 511, 524, 534, 537], "ζ = 1/4*": [27, 30, 60, 65, 77, 85, 102, 109, 116, 139, 140, 146, 146, 210, 216, 225, 226, 233, 368, 375, 388, 394, 417, 417, 439, 442, 455, 467, 477, 478, 494, 498, 518, 526, 535, 537], "ζ = 1/2": [48, 48, 54, 54, 83, 83, 112, 112, 138, 138, 146, 146, 171, 171, 217, 217, 230, 230, 375, 375, 387, 387, 419, 419, 439, 439, 460, 460, 479, 479, 495, 495, 527, 527, 536, 536]}}, "density_of_states": {"bin_width_cm-1": 40, "percent_of_modes": [1, 10, 14, 10, 3, 12, 0, 0, 0, 8, 12, 12, 6, 11]}, "mean_frequency_cm-1": 296, "mean_frequency_by_element_cm-1": {"Cd": 121, "Zn": 181, "O": 430}, "debye_temperature_of_the_mean_frequency_K": 567, "widest_gap_cm-1": 110, "branch_groups": [{"branches": 18, "range_cm-1": [0, 245], "kinetic_energy_percent": {"Zn": 60, "Cd": 31}}, {"branches": 18, "range_cm-1": [355, 548], "kinetic_energy_percent": {"O": 92}}], "zero_point_energy_meV_per_atom": 55.0, "vibrational_free_energy_meV_per_atom": {"50 K": 55, "100 K": 52, "200 K": 39, "298 K": 17, "600 K": -86, "1000 K": -280}, "vibrational_entropy_J_per_K_mol_atoms": {"50 K": 2.7, "100 K": 7.9, "200 K": 17.1, "298 K": 24.6, "600 K": 40.2, "1000 K": 52.5}, "isochoric_heat_capacity_J_per_K_mol_atoms": {"50 K": 5.1, "100 K": 10.0, "200 K": 16.9, "298 K": 20.4, "600 K": 23.6, "1000 K": 24.5}, "isochoric_specific_heat_at_298_K_J_per_g_K": 0.42, "mean_on_site_force_constant_N_per_m": {"Cd": 154, "Zn": 168, "O": 186}, "rms_displacement_along_one_axis_at_298_K_Å": {"Cd": 0.105, "Zn": 0.094, "O": 0.095}, "rms_displacement_along_one_axis_at_0_K_Å": {"Cd": 0.042, "Zn": 0.044, "O": 0.056}, "rms_displacement_by_axis_at_298_K_Å": {"Cd": {"a": 0.106, "b": 0.102, "c": 0.11}, "Zn": {"a": 0.094, "b": 0.092, "c": 0.094}, "O": {"a": 0.095, "b": 0.093, "c": 0.097}}}, "structure": {"cell": {"a": 5.761, "b": 10.081, "c": 5.713, "beta": 108.58}, "sites": [["Cd", "4a", 0, 0.0876, 0], ["Zn", "4a", 0.0004, 0.4176, 0.0068], ["Zn", "4a", 0.0017, 0.2558, 0.508], ["O", "4a", 0.0987, 0.4189, 0.3716], ["O", "4a", 0.1405, 0.2671, 0.8741], ["O", "4a", 0.1429, 0.0986, 0.403]], "relaxed_in": "r²SCAN", "starting_structure": "a calculated one from the Alexandria database"}, "ground_state": {"method": "r²SCAN", "program": "dft", "energy_above_hull_meV_per_atom": 47, "magnetic_order": "none"}, "notes_on_the_results": {"notes": ["For the interpolation, each force constant, apart from the dipoles' part, which is summed by Ewald's method, is shared among its pair's periodic images, with weights that fall as the seventh power of their distance, and the shares are then adjusted to meet Born and Huang's conditions of rotational invariance and zero stress. That leaves the modes at the superlattice's own wavevectors as they were calculated.", "The zone's boundary is listed only where a wave doubles the cell. The softest mode there has 70% of its kinetic energy on Cd, 18% on Zn and 11% on O. Cd moves furthest.", "The dispersion's lines are in the reciprocal axes of the conventional cell, and run from Γ up to the wave that doubles the primitive cell. A point with * is interpolated, which is least sure for the lowest branches, and can make a real mode imaginary, or an imaginary one real. At ζ = 0 the longitudinal modes have their shift for that direction."]}, "run_times": {"this_property": ["r²SCAN single point, 163 runs: from 13 s (12 atoms, 320 k-points) to 49 s (24 atoms, 160 k-points) on 16 vCPUs (AMD EPYC), summing to 88 min.", "r²SCAN DFPT permittivity and Born charges with their ground state (12 atoms, 294 k-points, further k-points of its own for the field's response): 21 min on 4 vCPUs (Intel Xeon Platinum 8259CL).", "phonopy, phonon spectrum and thermal properties from given force constants (12 atoms): 6 s on 4 vCPUs (AMD EPYC).", "phonopy, phonon spectrum and thermal properties from given force constants (12 atoms): 42 s on 1 vCPU (Intel Xeon).", "phonopy, phonon density of states from given force constants (12 atoms): 18 s on 1 vCPU (Intel Xeon).", "phonopy, phonon dispersion from given force constants (12 atoms): 1 s on 1 vCPU (Intel Xeon).", "Together these used 25 vCPU-hours."]}}